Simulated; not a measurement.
{"formula": "SrAgSF", "space_group": "P4/nmm", "property": "point defect", "of": {"defect": "S on F's site"}, "method": {"name": "r²SCAN supercell at one k-point, searched from several starting structures in PBEsol, relaxed in VASP, given its energies by single points in our DFT code, corrected for its size, and set against HSE06's band edges", "program": "VASP 6.6.1 for the supercells' structures, with our DFT code for their energies, our DFT code for the band edges and the permittivity, and pydefect 0.10.1 for the correction", "known_error": "This sort of defect wasn't checked systematically, but donors' levels deeper than 0.1 eV were 0.4 eV from measured ones on average, and anion vacancies' 0.6 eV; formation energies were 0.5 eV off for Schottky and Frenkel pairs, nearly all in halides, and a like calculation of neutral oxygen vacancies was 0.8 eV off. All those tests but the oxygen vacancies' had VASP's energies for the supercells, and not our DFT code's. The cells weren't relaxed again in our DFT code, which would usually change the energies only slightly."}, "notes": ["Charges from +1 to −1 were calculated, in a supercell of 64 atoms whose images lie 11.5 Å apart. There, at one mean-value k-point, away from Γ, VASP relaxed ten defect structures with PBEsol, and then, with r²SCAN, the best at each charge that the defect held. A relaxation stops, often at its first step in the second functional, once it is predicted to gain under 4 meV more in the first or 8 meV in the second, and that gain is counted. One that runs out of steps may have up to 50 meV left. The size correction (after Kumagai and Oba) uses a static permittivity of 11 to 26 by axis.", "F₂ is taken as no richer than at 1000 K and 1 bar, and all else is at 0 K.", "Only the nearest neighbours are listed, so longer bonds may be left out.", "The remaining notes are on the crystal's structure and ground state.", "r²SCAN puts Cu's and Ag's filled d levels too high, so such a compound's gap is typically 0.6 to 1.1 eV too narrow, and can close."], "caution": "Some of these results are doubtful; see the notes after them.", "values": {"host_band_gap_eV": 2.32, "stable_charges": [1, -1], "further_charges_may_be_stable": true, "transition_levels": [{"charges": "+1/-1", "above_valence_band_eV": 0.93, "below_conduction_band_eV": 1.39}], "formation_energy_with_fermi_level_at_valence_band_top_eV": {"+1": null, "-1": 3.52}, "formation_energy_with_fermi_level_in_mid_gap_eV": 2.36, "growth_for_these_energies": {"favours_the_defect": "most", "chemical_potentials_from_elements_at_0_K_eV": {"S": -0.04, "F": -3.98}, "in_equilibrium_with": ["solid Ag₂S from the Materials Project", "solid SrS from the Materials Project", "solid AgS₂ (structure by analogy)"]}, "opposite_growth": {"chemical_potentials_from_elements_at_0_K_eV": {"S": -0.38, "F": -4.02}, "in_equilibrium_with": ["elemental Ag", "solid SrF₂ from the Materials Project"], "adds_to_formation_energy_eV": 0.3}}, "structure": {"origin_choice": 2, "cell": {"a": 4.066, "c": 9.117}, "sites": [["Ag", "2a", 0.75, 0.25, 0], ["Sr", "2c", 0.25, 0.25, 0.345], ["S", "2c", 0.25, 0.25, 0.8067], ["F", "2b", 0.75, 0.25, 0.5]], "relaxed_in": "r²SCAN", "starting_structure": "a calculated one from the Materials Project"}, "ground_state": {"method": "r²SCAN", "program": "our DFT code", "energy_above_hull_meV_per_atom": 0, "magnetic_order": "none"}, "notes_on_the_results": {"notes": ["The perfect crystal gains by a distortion that a defect or a carrier set off in another calculation, so it is probably unstable at 0 K, and these numbers are for the undistorted form.", "Aligned by the mean electrostatic potential, HSE06's valence-band top lies 0.47 eV below r²SCAN's, and its conduction-band bottom 0.16 eV above r²SCAN's, whose gap is 1.69 eV with the supercell's settings. Unless it is said below, a deep level stays put while those edges move, so its depth changes by that edge's shift.", "The formation energies and levels are from single points in our DFT code with r²SCAN, at the same k-point, on the structures that VASP relaxed: the perfect cell's and the defect's at charges of +1, 0 and −1, and also as the trapped hole distorts it. The elements' energies are our DFT code's too, as the chemical potentials are. The structures, the spins, the orbitals that decide which states count and the relaxation that follows a capture are VASP's. So are r²SCAN's own gap and band edges above.", "The level (+1/−1) takes more than one electron at once, but there the charge 0 lies 0.01 eV higher with its hole self-trapped (and its self-interaction taken out), so near that a negative U isn't shown.", "At a charge of −1, it has 4 Sr at 2.66 Å and 4 F at 3.04 Å, where F had 4 Sr at 2.48 Å and 4 F at 2.88 Å. At a charge of +1, it has 1 S at 2.12 Å and 2 F at 2.85 Å, where F had 4 Sr at 2.48 Å and 4 F at 2.88 Å (of which 4 Sr are now 2.69 to 3.24 Å away and 2 F are now 3.31 Å away), and lies 0.9 Å off the site.", "The following capture's numbers are only for information, and aren't settled, since one of its two states is never stable. At a charge of 0 the defect can capture an electron from the conduction-band bottom, which frees 1.40 eV. The atoms then move, by 3.0 amu^½ Å in mass-weighted distance, and give 0.64 eV to phonons, so the emission peaks at 0.76 eV. Of that relaxation, 0.27 eV is the correction for the cell's size, mostly for the ions' polarisation beyond it. The motion and its forces are only those within the cell. By the forces that set off that motion, the phonons' mean energy is 32 meV, and so the Huang–Rhys factor is 20. That makes the band 0.34 eV wide at half its height in the cold, and 0.45 eV at 300 K. The two states' parabolas cross 0.23 eV up, which is the classical barrier to capture without light. Any error in HSE06's gap passes into these energies. This capture is at the level (0/−1), 0.91 eV above the valence-band top and 1.40 eV below the conduction-band bottom. That isn't among the levels above, since the state at a charge of 0 misses being stable by 0.01 eV where it comes nearest. In that state the hole traps itself. 68% of its orbital is on one S. The S's 4 bonds to Sr, of 2.66 Å, lengthen by 0.07 Å.", "With the Fermi level at the valence-band top, the formation energy is 2.60 eV at a charge of 0. By these runs that charge is never stable.", "Another form of this crystal is 3 meV per atom lower, so this one may be unstable to a distortion that this supercell can't hold.", "With two or more holes, this defect may have a lower structure than the search found, since the atoms around it can then bond or move in more ways than were tried. So the values that this is likeliest to change aren't given, and the others are for the structures that were found."]}, "run_times": {"this_property": ["Our DFT code, r²SCAN single point, 6 runs: from 5 s (8 atoms, 64 k-points) to 2.2 min (64 atoms, 1 k-point, spin-polarised) on 4 vCPUs, summing to 6.8 min.", "Our DFT code, HSE06 single point (8 atoms, 64 k-points): 16 s on 16 vCPUs (AMD EPYC).", "Our DFT code, r²SCAN single point with band energies, 2 runs (8 atoms, 128 k-points): 7 s (bands at 4 k-points) and 11 s (bands at 18 k-points) on 4 vCPUs.", "Our DFT code, r²SCAN DFPT Γ-point phonons, permittivity and Born charges with their ground state (8 atoms, 100 k-points, further k-points of its own for the field's response): 27 s on 16 vCPUs (AMD EPYC).", "Our DFT code, r²SCAN DFPT Γ-point phonons with their ground state (8 atoms, 384 k-points): 41 s on 16 vCPUs (AMD EPYC).", "pydefect, finite-size charge corrections, 17 runs: 2 to 5 s each on 4 vCPUs, summing to 50 s.", "Its runs, timed or not, include those on the perfect crystal, and any on an element, but not those behind its hull of competing phases."]}}